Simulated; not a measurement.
{"formula": "Ca6Pd2Bi", "space_group": "Immm", "property": "a calculation that gave no result", "of": {"calculation": "a search for hops corrected by DFT", "settings": {"ion": "Ca", "by": "interstitial", "directions": 1}}, "method": {"name": "a search for hops corrected by DFT, for the crystal as relaxed in r²SCAN", "program": "UPET 0.3.1, and the DFT code"}, "structure": {"cell": {"a": 9.684, "b": 10.24, "c": 10.776}, "sites": [["Ca", "8l", 0, 0.2914, 0.2351], ["Ca", "8m", 0.1911, 0, 0.1676], ["Ca", "8n", 0.288, 0.3212, 0], ["Pd", "4g", 0, 0.1479, 0], ["Pd", "4i", 0, 0, 0.3731], ["Bi", "2b", 0, 0.5, 0.5], ["Bi", "2d", 0.5, 0, 0.5]], "relaxed_in": "r²SCAN", "starting_structure": "a calculated one from the Alexandria database"}, "ground_state": {"method": "r²SCAN", "program": "dft", "energy_above_hull_meV_per_atom": 59, "magnetic_order": "none"}, "notes_on_the_results": {"notes": ["No barrier is given for interstitial Ca, since one candidate hop's saddle wasn't reached or wasn't sought, and the learned potential's rough energy halfway along it, 0.06 eV in this supercell, leaves open that this hop gives a lower path, once 0.15 eV is allowed for that energy's error. The search ran in the learned potential PET-MAD, in a supercell of 72 atoms that repeats every 14.1 Å, with the crystal's lattice held. The interstitial is neutral, since the crystal is a metal. As the potential relaxes it in this supercell, without DFT, the interstitial can rest in several forms. Form A is a pair of Ca atoms 3.09 Å apart that share one Ca1 site. Form B, which is as low, is a pair of Ca atoms 2.85 Å apart that share one Ca2 site. Form C, which is 0.01 eV higher, is at (0.00, 0.24, 0.42), with 2 Pd at 2.89 to 3.03 Å, 3 Ca at 3.08 Å and 1 Bi at 3.18 Å. Form D, which is 0.04 eV higher, is spread out, with 3 Ca atoms off their sites in place of 2, whose sites span 3.61 Å. In r²SCAN, form D is the lowest, and form B is 0.01 eV higher, form C is 0.16 eV higher and form A is 0.17 eV higher. Energies are counted from the interstitial's lowest form, and the potential's values, in the same supercell, are in brackets. Those values, all of the potential's other figures below and the lengths of the hops come from structures that the potential relaxed and DFT didn't. The potential's figures are counted from its own lowest form, which it puts 0.04 eV below the one that is lowest in r²SCAN. The interstitial's hops calculated in r²SCAN are one from form D to form B, of 1.22 Å in the ac plane, with its saddle at 0.00 eV (0.03); one from form C to form C, of 1.77 Å along c, at 0.21 eV (0.07); one from form A to form A, in which 3 atoms move together, by 1.87, 1.09 and 1.09 Å, at 0.21 eV (0.07); one from form C to form A, in which 2 atoms move together, by 1.82 and 1.09 Å, at 0.22 eV (0.07); one from form D to form D, in which 5 atoms move together, by 2.52, 1.25, 1.25, 1.22 and 1.22 Å, at 0.35 eV (0.24); one from form B to form B, in which 3 atoms move together, by 2.34, 1.60 and 1.60 Å, at 0.35 eV (0.25); one from form D to form B, in which 4 atoms move, but not in step, by 2.55, 1.60, 1.25 and 1.22 Å, at 0.35 eV (0.24); one from form D to form A, in which 5 atoms move, but not in step, by 3.16, 2.30, 1.88, 1.22 and 1.09 Å, at 0.35 eV (0.14); one from form D to form C, in which 4 atoms move together, by 3.16, 2.38, 1.88 and 1.22 Å, at 0.35 eV (0.16); one from form B to form A, in which 4 atoms move together, by 3.03, 2.30, 1.25 and 1.09 Å, at 0.35 eV (0.16); one from form D to form C, in which 4 atoms move, but not in step, by 3.16, 2.26, 1.88 and 1.22 Å, at 0.36 eV (0.14); one from form B to form C, in which 3 atoms move together, by 3.11, 2.26 and 1.25 Å, at 0.36 eV (0.15); one from form B to form C, in which 3 atoms move together, by 2.98, 2.04 and 1.25 Å, at 0.44 eV (0.23); one from form D to form A, in which 4 atoms move, but not in step, by 2.99, 2.01, 1.88 and 1.22 Å, at 0.44 eV (0.23); one from form D to form C, in which 4 atoms move, but not in step, by 3.15, 2.04, 1.88 and 1.22 Å, at 0.44 eV (0.23); one from form B to form A, in which 3 atoms move together, by 2.65, 2.01 and 1.25 Å, at 0.45 eV (0.24); one from form C to form A, in which 3 atoms move together, by 3.20, 2.26 and 2.01 Å, at 0.47 eV (0.21); one from form A to form A, in which 4 atoms move together, by 3.21, 2.30, 2.01 and 1.09 Å, at 0.47 eV (0.20); one from form A to form A, in which 4 atoms move, but not in step, by 3.21, 2.30, 2.01 and 1.09 Å, at 0.48 eV (0.21); another from form C to form A, in which 3 atoms move together, by 3.20, 2.26 and 2.01 Å, at 0.48 eV (0.21); one from form A to form A, in which 3 atoms move together, by 3.26, 2.01 and 2.01 Å, at 0.52 eV (0.21); one from form B to form C, in which 2 atoms move together, by 4.02 and 1.25 Å, at 0.67 eV (0.30); one from form D to form C, in which 3 atoms move together, by 3.84, 1.88 and 1.22 Å, at 0.67 eV (0.31). The potential's own energies, on structures that it relaxed and DFT didn't, give 0.14 eV in this supercell. Taken as they stand, DFT's give a path along c at 0.35 eV. That figure is at best an upper limit, and doesn't count as a value. In the supercell the potential has 0.14 eV for the saddle that limits its own easiest path, and on the same structures, with no atom moved, a second potential, PET-OMat, has 0.15 eV."]}, "run_times": {"this_calculation": ["The learned potential PET-MAD, relaxations and nudged elastic bands for an interstitial's hops, then single points of the smaller cell in PET-OMat (73 atoms, at least 32 paths, minima and saddles relaxed again with 289 atoms): 41 min on 16 vCPUs (AMD EPYC).", "The learned potential PET-MAD, finite-difference Hessian to precondition DFT's steps, 27 runs (73 atoms): 45 s to 2.3 min each on 4 vCPUs, summing to 27 min.", "r²SCAN single point, 61 runs (73 atoms, 3×3×3 k-mesh): 71 s to 9.2 min each on 16 vCPUs, summing to 3.4 h.", "Together these used 67 vCPU-hours."]}}